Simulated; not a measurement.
{"formula": "HfTi2O", "space_group": "Cmmm", "property": "electron–phonon coupling and superconductivity", "method": {"name": "Harmonic phonons and their coupling to the electrons by linear response in PBEsol, with spin–orbit coupling, and then the isotropic Eliashberg equations, with an assumed μ* of 0.13, the conventional value (arXiv:cond-mat/9604124), which we take at the phonons' root mean square energy", "program": "dft", "known_error": "In our tests on 11 heavy superconductors it gave 0.4 to 3.4 times the measured transition temperatures, and typically 0.8 times."}, "notes": ["The mesh of phonons stands for a supercell 12 Å wide. The electrons' smearing of 0.4 eV, with which the phonons were calculated, can hide a weak charge-density wave. For the sums over the Fermi surface, the phonons and their coupling were interpolated onto a much denser mesh.", "With an eighth of the points on the mesh for the Fermi surface, λ comes out within 1%. The full mesh's density of states is within 3% of the converged one. The phonons' own mesh wasn't refined. At q = (0.5, 0.5, 0) and q = (0.5, 0.5, 0.5) in the reciprocal axes of the cell that is given, where a distortion would double the primitive cell, the phonons are merely interpolated, so an instability there could be missed.", "A transition temperature of zero means that none was found down to 0.1 K.", "It's in PBEsol since we don't run r²SCAN's linear response with spin–orbit coupling."], "caution": "Some of these results are doubtful; see the notes after them.", "values": {"electron_phonon_coupling_lambda": 0.24, "lambda_by_the_element_that_moves": {"Hf": 0.07, "Ti": 0.14, "O": 0.03}, "three_lowest_branches_share_of_lambda_percent": 30, "most_strongly_coupled_share_of_the_zone_that_gives_half_of_lambda_percent": 41, "superconducting_temperature_K": 0.0, "superconducting_temperature_at_other_mu_star_K": {"0.10": 0, "0.16": 0}, "superconducting_temperature_anisotropic_K": 0.0, "sommerfeld_coefficient_with_phonon_enhancement_mJ_per_K2_per_mol_of_formula_units": 5.5, "states_of_both_spins_at_fermi_level_per_eV_per_atom": 0.47, "plasma_energy_eV": 3.6, "root_mean_square_fermi_speed_1e6_m_per_s": 0.39, "coupling_weighted_logarithmic_mean_phonon_energy_meV": 24, "coupling_weighted_root_mean_square_phonon_energy_meV": 30, "lambda_times_mean_square_phonon_energy_meV2": 220, "phonon_energy_below_which_half_of_lambda_lies_meV": 26, "highest_phonon_energy_meV": 70}, "structure": {"cell": {"a": 4.628, "b": 8.333, "c": 3.007}, "sites": [["Hf", "2a", 0, 0, 0], ["Ti", "4j", 0, 0.3275, 0.5], ["O", "2b", 0.5, 0, 0]], "relaxed_in": "r²SCAN", "starting_structure": "a calculated one, made by putting other elements into a structure from the Materials Project or the Crystallography Open Database and relaxing it with the learned potential PET-OMat"}, "ground_state": {"method": "r²SCAN", "program": "dft", "energy_above_hull_meV_per_atom": 0, "magnetic_order": "none"}, "notes_on_the_results": {"notes": ["The values aren't for the structure given, but for the one to which it relaxes again in PBEsol without spin–orbit coupling, where its volume is 2.3% smaller."]}, "run_times": {"this_property": ["PBEsol single point (4 atoms, 150 k-points): 3 s on 4 vCPUs (Intel Xeon 6975P-C).", "PBEsol relaxation, 2 runs (4 atoms, 6 steps): 9 s (648 k-points) and 21 s (3,520 k-points) on 4 vCPUs.", "PBEsol+SOC DFPT electron–phonon coupling with its ground state, Boltzmann resistivity and Eliashberg equations (4 atoms, 864 k-points, 32-point q-mesh, 16,384-point fine k- and q-mesh): 85 min on 60 vCPUs (Intel Xeon).", "Together these used 85 vCPU-hours."]}}